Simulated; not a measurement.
{"formula": "LaBi3O4Cl4", "space_group": "Amm2", "property": "Bader charges", "method": {"name": "r²SCAN, with Bader's analysis of the density", "program": "our DFT code", "known_error": "In our tests on over 100 crystals, our DFT code's and VASP's mean charges of an element differed by 0.01 e in the median, and by about 0.3 e at most, in perchlorates, where our DFT code's match a calculation with all the electrons."}, "notes": ["A Bader charge is not an oxidation state: in a salt it's usually smaller, and in an alloy it also counts how the atoms share the space.", "Our own script averages the atoms' charges, and gives any maximum of the density on a bond between two like atoms of a non-metal or metalloid to those atoms.", "The values leave out spin–orbit coupling.", "The remaining notes are on the crystal's structure and ground state.", "With spin–orbit coupling a gap in r²SCAN is usually too narrow, so it needn't be nearer the real one than the gap without."], "structure": {"cell": {"a": 3.96, "b": 7.894, "c": 14.75}, "sites": [["La", "2a", 0, 0, 0], ["Bi", "2a", 0, 0, 0.4808], ["Bi", "4e", 0.5, 0.244, 0.8206], ["O", "2b", 0.5, 0, 0.402], ["O", "2b", 0.5, 0, 0.9033], ["O", "4d", 0, 0.2422, 0.4016], ["Cl", "2a", 0, 0, 0.2208], ["Cl", "2a", 0, 0, 0.7275], ["Cl", "4e", 0.5, 0.244, 0.0776]], "relaxed_in": "r²SCAN", "starting_structure": "a calculated one, made by putting other elements into a structure from the Materials Project or the Crystallography Open Database and relaxing it with the learned potential PET-OMat"}, "values": {"mean_charges_e": {"La": 2.16, "Bi": 1.94, "O": -1.26, "Cl": -0.73}, "mean_basin_volumes_Å3": {"La": 18.4, "Bi": 18.7, "O": 12.2, "Cl": 26.8}}, "ground_state": {"method": "r²SCAN", "program": "our DFT code", "energy_above_hull_meV_per_atom": 5, "magnetic_order": "none"}, "notes_on_the_results": {"notes": ["The remaining notes are on the crystal's structure and ground state.", "Without spin–orbit coupling, a wide gap in r²SCAN of an oxide of Bi is typically within about 10% of the measured edge of absorption."]}, "run_times": {"this_property": ["Our DFT code, r²SCAN single point with Bader charges (12 atoms, 168 k-points): 22 s on 4 vCPUs (Intel Xeon)."]}}